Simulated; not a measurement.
{"formula": "Li6AsS5I", "space_group": "Cc", "property": "effective masses", "method": {"name": "r²SCAN without spin–orbit coupling or phonons, as the bare bands' conductivity masses, averaged over each edge's carriers at 300 K", "program": "The DFT code and BoltzTraP2 26.3.1", "known_error": "In our tests against HSE06 with spin–orbit coupling, r²SCAN's mean masses were 8% off for the electrons of 12 semiconductors and 13% off for the holes of nine, which were mostly too light."}, "notes": ["A carrier's mass is the harmonic mean over directions.", "The distance to the next band is the least at one k-point, among the states within 0.1 eV of the edge.", "Spin–orbit coupling on its heavy atoms can change the masses markedly.", "The remaining notes are on the crystal's structure and ground state.", "The gap in r²SCAN is typically 20 to 30% too narrow, by our tests.", "With spin–orbit coupling a gap in r²SCAN is usually too narrow, so it needn't be nearer the real one than the gap without."], "caution": "The crystal's structure or ground state is in some doubt; see the notes after the results.", "structure": {"cell": {"a": 12.545, "b": 7.163, "c": 12.637, "beta": 108.96}, "sites": [["Li", "4a", 0, 0.0018, 0], ["Li", "4a", 0.0149, 0.4807, 0.4997], ["Li", "4a", 0.0173, 0.333, 0.2], ["Li", "4a", 0.1866, 0.249, 0.9214], ["Li", "4a", 0.2069, 0.01, 0.6928], ["Li", "4a", 0.2886, 0.4183, 0.1873], ["As", "4a", 0.2501, 0.2443, 0.4528], ["S", "4a", 0.067, 0.2352, 0.3941], ["S", "4a", 0.1232, 0.2519, 0.0802], ["S", "4a", 0.3036, 0.4925, 0.3855], ["S", "4a", 0.3125, 0.0025, 0.8926], ["S", "4a", 0.314, 0.2533, 0.6343], ["I", "4a", 0.0063, 0.2505, 0.6951]], "relaxed_in": "r²SCAN", "starting_structure": "a calculated one from the Materials Cloud three-dimensional crystals database, as copied in the data set Massive Atomic Diversity"}, "values": {"electron_mass_mₑ": 0.35, "electron_masses_by_direction_mₑ": {"at 5° from the normal to the bc plane": 0.36, "across that direction": 0.35}, "electron_density_of_states_mass_mₑ": 0.34, "effective_density_of_conduction_states_at_300_K_per_cm3": 5e+18, "conduction_bottom_at": "Γ", "distance_to_the_next_conduction_band_eV": 0.81, "hole_mass_mₑ": 2.0, "hole_masses_by_direction_mₑ": {"along b": 1.6, "at 9° from a": 1.7, "at 9° from the normal to the ab plane": 2.9}, "hole_density_of_states_mass_mₑ": 2.7, "effective_density_of_valence_states_at_300_K_per_cm3": 1.1e+20, "valence_top_at": "Γ", "distance_to_the_next_valence_band_eV": 0.0}, "ground_state": {"method": "r²SCAN", "program": "dft", "energy_above_hull_meV_per_atom": 0, "magnetic_order": "none"}, "notes_on_the_results": {"notes": ["The remaining notes are on the crystal's structure and ground state.", "The competing phase LiI in space group P6_3mc has its ions in tetrahedra, and isn't the usual form, which is rock salt."]}, "run_times": {"this_property": ["r²SCAN single point with band energies, 6 runs (26 atoms, 24 k-points): from 17 s (bands at 32 k-points) to 81 s (bands at 199 k-points) on 16 vCPUs (AMD EPYC), summing to 5.2 min.", "BoltzTraP2, band interpolation and Boltzmann transport (26 atoms, 10 bands, 511 irreducible k-points): 16 s on 4 vCPUs (AMD EPYC).", "Together these used 85 vCPU-minutes."]}}